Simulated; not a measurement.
{"formula": "AgMnP2Se6", "space_group": "C2", "property": "plasma frequency and Fermi velocity", "method": {"name": "r²SCAN+rVV10", "program": "The DFT code and BoltzTraP2 26.3.1", "known_error": "In our tests on 28 metals, its plasma frequencies missed the measured ones by 13% in the median and were mostly too high, most of all in the magnets Fe and FeSn, at 1.7 and 2.6 times the measured."}, "notes": ["BoltzTraP2 interpolated the bands from 728 irreducible k-points. The sums over the Fermi surface are at 300 K, without spin–orbit coupling. The plasma frequency is Drude's, unscreened. All electrons are taken to have one mean free path λ, which isn't calculated. Correlations that make electrons heavier are left out.", "These are the figures of the magnetic order that is given, and can change much with that order.", "The remaining notes are on the crystal's structure and ground state.", "Without a U, r²SCAN+rVV10 can turn an insulating sulfide or selenide with moments into a metal, as r²SCAN did GaV₄S₈ in our tests, though most such metals had no gap in HSE06 either.", "r²SCAN+rVV10 can give a metal moments that are too large, or that the real one lacks, and can choose the wrong order."], "values": {"plasma_frequency_eV": 1.23, "rms_fermi_velocity_1e5_m_per_s": 1.91, "resistivity_times_mean_free_path_1e-16_ohm_m2": 66.9, "lowest_plasma_frequency_eV": 1.14, "highest_plasma_frequency_eV": 1.35, "resistivity_times_mean_free_path_along_best_axis_1e-16_ohm_m2": 57.0, "resistivity_times_mean_free_path_along_worst_axis_1e-16_ohm_m2": 75.0, "spin_polarisation_of_current_percent": 100}, "structure": {"cell": {"a": 6.338, "b": 11.036, "c": 7.018, "beta": 106.5}, "sites": [["Ag", "2a", 0, 0, 0], ["Mn", "2a", 0, 0.3327, 0], ["P", "4c", 0.0527, 0.6657, 0.1658], ["Se", "4c", 0.2269, 0.4946, 0.2576], ["Se", "4c", 0.2347, 0.3254, 0.7474], ["Se", "4c", 0.2491, 0.1791, 0.2548]], "relaxed_in": "r²SCAN+rVV10", "starting_structure": "a calculated one, made by putting other elements into a structure from the Materials Project or the Crystallography Open Database and relaxing it with the learned potential PET-OMat"}, "ground_state": {"method": "r²SCAN+rVV10", "program": "dft", "energy_above_hull_meV_per_atom": 0, "magnetic_order": "ferromagnetic"}, "notes_on_the_results": {"notes": ["The plasma frequency is 1.35 eV at 7° from the normal to the bc plane, 1.19 along b and 1.14 at 7° from c, with a root mean square of 1.23.", "The resistivity times λ is 57.0 × 10⁻¹⁶ Ω m² normal to the bc plane, 71.5 along c and 75.0 along b, with a harmonic mean of 66.9.", "The mean plasma frequency is 1.23 eV for the majority spin and 0.00 eV for the minority spin, which add in squares. In these sums the two spins have 0.37 and 0.00 states per eV and atom. With one relaxation time, the current's spin polarisation is 100%, in favour of the majority spin."]}, "run_times": {"this_property": ["r²SCAN+rVV10 single point with band energies, 5 runs (10 atoms, 8×8×8 k-mesh, spin-polarised): from 56 s (bands at 110 k-points) to 2.3 min (bands at 728 k-points) on 16 vCPUs (AMD EPYC), summing to 7.6 min.", "BoltzTraP2, band interpolation and Boltzmann transport, 3 runs (10 atoms, 4 bands): from 3 s (110 irreducible k-points) to 4 s (728 irreducible k-points) on 4 vCPUs (AMD EPYC), summing to 11 s.", "Together these used 2.0 vCPU-hours."]}}